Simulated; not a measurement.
{"formula": "Ag3Mg(AsO4)2", "space_group": "P1", "property": "magnetic ordering temperature, exchange couplings and magnons", "method": {"name": "r²SCAN fit to collinear orders' energies, with a classical Monte Carlo", "program": "The DFT code and UppASD 6.0.2", "known_error": "Our tests had too few crystals with such spins to give its error."}, "notes": ["These values belong to the calculated collinear order, which may well not be the real one, and another order would have others.", "The couplings are from the energies of collinear orders, with the relaxed crystal held. 14 runs were made, in cells of up to 28 atoms. The k-meshes have 45 to 50 points.", "The Curie–Weiss temperature is much rougher than an ordering temperature, and can have the wrong sign where couplings compete.", "With the same couplings, quantum spins S would have mean-field and Curie–Weiss temperatures (S + 1)/S times as large as these classical ones.", "An element's sites are numbered as they come in the structure.", "The remaining notes are on the crystal's structure and ground state.", "r²SCAN can choose the wrong magnetic order, or give one to a crystal that really has none."], "caution": "Some of these results are doubtful; see the notes after them.", "values": {"curie_temperature_K": null}, "structure": {"cell": {"a": 5.633, "b": 5.649, "c": 6.537, "alpha": 88.43, "beta": 86.71, "gamma": 90.24}, "sites": [["Ag", "1a", 0, 0, 0], ["Ag", "1a", 0.2817, 0.2473, 0.544], ["Ag", "1a", 0.5424, 0.745, 0.81], ["Mg", "1a", 0.4688, 0.728, 0.317], ["As", "1a", -0.0038, 0.7974, 0.505], ["As", "1a", 0.5211, 0.2515, 0.0442], ["O", "1a", 0.147, 0.93, 0.292], ["O", "1a", 0.2422, 0.6538, 0.5843], ["O", "1a", 0.3397, 0.1239, 0.8721], ["O", "1a", 0.364, 0.4156, 0.2152], ["O", "1a", 0.639, 1.0033, 0.1591], ["O", "1a", 0.7337, 0.4165, 0.9244], ["O", "1a", 0.7664, 0.6322, 0.4446], ["O", "1a", 0.9035, 1.0019, 0.6764]], "relaxed_in": "r²SCAN", "starting_structure": "a calculated one from the Materials Project"}, "ground_state": {"method": "r²SCAN", "program": "dft", "energy_above_hull_meV_per_atom": 112, "magnetic_order": "ferromagnetic", "kind_of_order_is_decided_in_this_method": false}, "notes_on_the_results": {"notes": ["The fit is too poor for any of the figures below to be given as a value. Such a misfit comes from couplings of more than two spins, from orbitals that are filled differently in different orders, or from longer couplings than could be fitted.", "They are fitted to E = −Σ J e·e over pairs of unit vectors, so a positive J favours parallel spins. There are 6 couplings, out to 8.5 Å, which take in those of longer bonds. Of the couplings, 4 are too small to tell from none, and taken as none. The fit has no separate term for one bond within that reach, at 7.99 Å, so its coupling is either missing or taken in by others. The fit misses the energies by 0.32 meV per spin, where those energies span 3.4 meV per spin. The spins are Ag1 1.0 μB, by the orders' net moments. Divalent silver is like divalent copper, for which KCuF₃ came out over four times too warm, and it has hardly been tested here.", "The chief couplings in meV, each with the first atom's number of such neighbours: Ag1–Ag1 +1.19 (2 at 6.54 Å), +0.35 (2 at 8.38 Å).", "All of one atom's couplings add up to: Ag1 +3.07 meV.", "In the model this order is stable against every small turn, so no spiral, canting or other order lies lower.", "In a classical Monte Carlo (UppASD) it orders at 4.3 K, against 12 K in mean field. In one direction its order has next to no stiffness, since its layers or chains are hardly coupled or since couplings cancel, and a lone layer or chain of such spins never quite orders. So the Monte Carlo's figure is only an estimate: the temperature at which the order spreads across the finite sample that was simulated, or across one of its layers. Whether and where the real crystal orders would depend on its anisotropy and on quantum fluctuations, which are left out. The Curie–Weiss temperature is +12 K for these classical spins.", "Magnons, by UppASD's linear spin-wave theory without anisotropy: their band is 12 meV wide, and some spins twist almost freely, at least in one direction, so no stiffness is given for the long waves.", "The remaining notes are on the crystal's structure and ground state.", "The crystal's relaxation moved far from the starting structure.", "Learned potentials relaxed some other structures of this formula and put them higher, and DFT didn't calculate them, so one may still be lower.", "The magnetic order is undecided, since the lowest states are too close to rank with confidence.", "The gap depends on the order: in r²SCAN and on the same k-points, another state, with opposed spins and no net moment, has a gap that is 0.08 eV wider.", "Without a U, the gap in r²SCAN of a compound with moments on an open d shell can be several times too narrow."]}, "run_times": {"this_property": ["r²SCAN single point, 14 runs (28 atoms, spin-polarised): from 26 s (45 k-points) to 39 s (48 k-points) on 16 vCPUs (AMD EPYC), summing to 7.4 min.", "UppASD, classical Heisenberg Monte Carlo temperature scan with the model's ground state and spin waves (1 spin and 2 couplings per cell, supercells of some thousands of spins): 27 s on 16 vCPUs (AMD EPYC).", "Together these used 2.1 vCPU-hours."]}}